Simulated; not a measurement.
{"formula": "BaRh2Ge4S6", "space_group": "Pbca", "property": "surface energy and band edges", "of": {"face": "(0 0 1)", "termination": "GeS, with Ge at 0.23 Å beneath it as cut"}, "method": {"name": "r²SCAN on a slab, with HSE06 for the band edges that are marked so", "program": "dft", "known_error": "In our tests on ten faces, ionisation energies were on average 0.4 eV off in HSE06 and 0.8 in r²SCAN, and up to 1.1 and 1.7 too low (MgO), and seven faces' affinities 0.3 and 0.4 eV off on average, and up to 0.9 and 1.2; the surface energy is untested."}, "notes": ["The band edges are the crystal's own, and leave out the face's states in the gap.", "The cut breaks 4.6 Ba–S (3.33 to 3.38 Å), 2.3 Ge–S (2.37 Å), 2.3 Rh–Ge (2.41 Å) and 2.3 Rh–S (2.50 Å) bonds per nm², for the two new faces together.", "The slab is bare and stoichiometric. A learned potential (PET-OMat) chose its cut and starting positions, from which r²SCAN relaxed it, with its middle held. A reconstruction may have been missed.", "The remaining notes are on the crystal's structure and ground state.", "The gap in r²SCAN is typically 20 to 30% too narrow, by our tests."], "values": {"surface_energy_J_per_m2": 0.72, "ionisation_energy_eV": 5.38, "electron_affinity_eV": 3.79, "ionisation_energy_hse06_eV": 5.6, "electron_affinity_hse06_eV": 3.54, "gap_at_face_eV": 0.58, "filled_surface_states_above_valence_top_eV": 0.57, "empty_surface_states_below_conduction_bottom_eV": 0.44, "tensile_surface_stress_averaged_over_directions_N_per_m": 0.2, "outer_atoms_move_out_from_slab_middle_A": {"Ge": 0.02, "S": -0.11}}, "structure": {"cell": {"a": 5.93, "b": 29.333, "c": 5.989}, "sites": [["Ba", "4a", 0, 0, 0], ["Rh", "8c", 0.0126, 0.2005, 0.4953], ["Ge", "8c", 0.0815, 0.6234, 0.9187], ["Ge", "8c", 0.1101, 0.6841, 0.3799], ["S", "8c", 0.0041, 0.5516, 0.0044], ["S", "8c", 0.0119, 0.1135, 0.9625], ["S", "8c", 0.1258, 0.2233, 0.8813]], "relaxed_in": "r²SCAN", "starting_structure": "a measured one from the Crystallography Open Database", "slab": {"atoms": 156, "thickness_A": 18.0, "surface_cell": {"a": 5.93, "b": 29.33, "gamma": 90.0}}}, "ground_state": {"method": "r²SCAN", "program": "dft", "energy_above_hull_meV_per_atom": 13, "magnetic_order": "none"}, "notes_on_the_results": {"notes": ["The band edges in HSE06 rest on its gap for the crystal, of 2.06 eV. In our tests on eight semiconductors of Ru or Ir, HSE06's gaps were 0.3 eV wider than measured on average, and r²SCAN's were the nearer in six."]}, "run_times": {"this_property": ["The learned potential PET-OMat, first guess at the structure, which DFT may not use (52 atoms): 10 s on 4 vCPUs (Intel Xeon).", "The learned potential PET-OMat, screening and relaxations of candidate slabs, 4 runs: from 3.4 min (at most 128 atoms, 1 face) to 10 min (at most 200 atoms, 6 faces) on 16 vCPUs (AMD EPYC), summing to 26 min.", "r²SCAN relaxation in a fixed cell, 4 runs (cell with vacuum): from 44 s (104 atoms, 9 k-points, 2 steps) to 6.2 min (156 atoms, 4 k-points, 6 steps) on 16 vCPUs, summing to 10 min.", "r²SCAN relaxation in a fixed cell (52 atoms, 9 k-points, cell with vacuum, 5 steps): 1.9 min on 4 vCPUs (Intel Xeon 6975P-C).", "r²SCAN relaxation in a fixed cell (104 atoms, 3 k-points, cell with vacuum, 7 steps): 6 s on one H100 GPU.", "r²SCAN single point, 6 runs: from 37 s (52 atoms, 16 k-points) to 3.7 min (52 atoms, 16 k-points, cell with vacuum) on 4 vCPUs, summing to 14 min.", "r²SCAN single point, 6 runs (cell with vacuum): from 19 s (52 atoms, 9 k-points) to 3.4 min (156 atoms, 5 k-points) on 16 vCPUs, summing to 11 min.", "r²SCAN single point with band energies, 5 runs: from 11 s (52 atoms, 18 k-points, bands at 1 k-point) to 19 min (156 atoms, 5 k-points, bands at 13 k-points, cell with vacuum) on 16 vCPUs, summing to 31 min.", "HSE06 single point with band energies (52 atoms, 9 k-points, bands at 2 k-points): 55 s on 32 vCPUs (Intel Xeon).", "HSE06 single point, 3 runs (cell with vacuum): from 1.9 min (52 atoms, 9 k-points) to 19 min (104 atoms, 3 k-points) on 16 vCPUs, summing to 29 min.", "Together these used 30 vCPU-hours and 6 s of an H100.", "These runs were for 3 cuts of its faces together."]}}